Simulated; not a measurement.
{"formula": "Ca2Cu3Al5", "space_group": "Ibam", "property": "electric field gradients and quadrupole couplings", "method": {"name": "r²SCAN", "program": "dft", "known_error": "In our tests on 74 crystals, 83 quadrupole couplings of various elements lay typically 10% from the measured ones, and within 25% four times in five, though small ones can be far off."}, "notes": ["The gradients are for atoms at rest. Vzz is the tensor's principal value of largest size. A coupling is the size of eQVzz/h, for the isotope's tabulated quadrupole moment Q (Stone, IAEA, INDC(NDS)-0833, 2021). A site's number counts its element's sites in the structure's order."], "caution": "Some of these results are doubtful; see the notes after them.", "structure": {"cell": {"a": 10.604, "b": 11.72, "c": 5.882}, "sites": [["Ca", "8j", 0.244, 0.3671, 0], ["Cu", "4a", 0, 0, 0.25], ["Cu", "8j", 0.1277, 0.6259, 0], ["Al", "4b", 0.5, 0, 0.25], ["Al", "8g", 0, 0.248, 0.25], ["Al", "8j", 0.1426, 0.1081, 0]], "relaxed_in": "r²SCAN", "starting_structure": "a guess, made by putting other elements into a known structure and scaling its cell"}, "values": {"sites": {"Ca": {"Vzz_1e21_V_per_m2": 1.2, "asymmetry": 0.07, "isotope": "43Ca", "quadrupole_coupling_size_MHz": 1.18, "highest_NQR_line_MHz": 0.253}, "Cu1": {"Vzz_1e21_V_per_m2": 0.89, "asymmetry": 0.4, "Vzz_axis": "along b", "isotope": "63Cu", "quadrupole_coupling_size_MHz": 4.75, "highest_NQR_line_MHz": 2.44}, "Cu2": {"Vzz_1e21_V_per_m2": -1.14, "asymmetry": 0.77, "Vzz_axis": "at 46° to its shortest bond (to Al)", "isotope": "63Cu", "quadrupole_coupling_size_MHz": 6.04, "highest_NQR_line_MHz": 3.31}, "Al1": {"Vzz_1e21_V_per_m2": -0.2, "asymmetry": 0.87, "isotope": "27Al", "quadrupole_coupling_size_MHz": 0.695, "highest_NQR_line_MHz": 0.188}, "Al2": {"Vzz_1e21_V_per_m2": -0.89, "asymmetry": 0.25, "isotope": "27Al", "quadrupole_coupling_size_MHz": 3.14, "highest_NQR_line_MHz": 0.931}, "Al3": {"Vzz_1e21_V_per_m2": -0.83, "asymmetry": 0.36, "isotope": "27Al", "quadrupole_coupling_size_MHz": 2.93, "highest_NQR_line_MHz": 0.859}}}, "ground_state": {"method": "r²SCAN", "program": "dft", "energy_above_hull_meV_per_atom": 61, "magnetic_order": "none"}, "notes_on_the_results": {"notes": ["At Cu1, a coarser mesh of k-points changes the gradient by 12%.", "At Cu2, a coarser mesh of k-points changes the gradient by 6%.", "By Löwdin's projections, Cu1's d orbitals hold 9.71 electrons, and dxy + dx²−y² − (dxz + dyz)/2 − dz² is 0.00, with z along the axis of Vzz; Cu2's d orbitals hold 9.71 electrons, and dxy + dx²−y² − (dxz + dyz)/2 − dz² is +0.01, with z along the axis of Vzz. These counts move charge from anions to cations, so they compare only between sites with like neighbours, and to about 0.03 electron. A positive imbalance makes Vzz more positive, but uneven p orbitals, which aren't counted, often outweigh it.", "At Ca, Al1, Al2 and Al3, a coarser mesh of k-points may change the gradient by up to a quarter, or by 0.04 × 10²¹ V/m² where it is small.", "Where the asymmetry is near 1, Vzz's sign and axis say little."]}, "run_times": {"this_property": ["r²SCAN single point with electric field gradients, 2 runs (20 atoms): 22 s (288 k-points) and 33 s (540 k-points) on 16 vCPUs (Intel Xeon).", "r²SCAN single point (20 atoms, 288 k-points): 22 s on 16 vCPUs (Intel Xeon).", "Together these used 21 vCPU-minutes."]}}